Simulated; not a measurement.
{"formula": "Ca2Al2O5", "space_group": "Fmmm", "property": "point defect", "of": {"defect": "Al vacancy", "site": ["Al", "8g", 0.3232, 0, 0]}, "method": {"name": "r²SCAN supercell at one k-point, searched from several starting structures in PBEsol, corrected for its size, and set against HSE06's band edges", "program": "VASP 6.6.1, with our DFT code for the band edges and the permittivity, and pydefect 0.10.1 for the correction", "known_error": "This sort of defect wasn't checked systematically, but donors' levels deeper than 0.1 eV were 0.4 eV from measured ones on average, and anion vacancies' 0.6 eV, and localised holes were up to 0.8 eV too deep; formation energies were 0.5 eV off for Schottky and Frenkel pairs, nearly all in halides, and a like calculation of neutral oxygen vacancies was 0.8 eV off."}, "notes": ["At a charge of −1 or above, the vacancy's holes can bond the anions around it in many ways. So further starting structures brought those anions together, or moved one towards the empty site. The most promising new structures, if any, were also relaxed in r²SCAN, and count where it finds them clearly lower. A still lower one isn't ruled out.", "The remaining notes are on the crystal's structure and ground state.", "The crystal lies 28 meV per atom above another structure of this formula, a measured one (COD 9002389) in space group Ima2.", "The gap in r²SCAN is typically 20 to 30% too narrow, by our tests."], "caution": "Some of these results are doubtful; see the notes after them.", "values": {"host_band_gap_eV": 5.16, "stable_charges": null, "transition_levels": [{"charges": "-1/-2", "above_valence_band_eV": null, "below_conduction_band_eV": null}, {"charges": "-2/-3", "above_valence_band_eV": 2.02, "below_conduction_band_eV": 3.14, "kind": "hole localised at the defect"}], "formation_energy_with_fermi_level_at_valence_band_top_eV": {"+1": 2.36, "0": 3.15, "-1": null, "-2": 6.07, "-3": 8.09}, "formation_energy_with_fermi_level_in_mid_gap_eV": 0.36, "growth_for_these_energies": {"favours_the_defect": "most", "chemical_potentials_from_elements_at_0_K_eV": {"Al": -6.79}, "in_equilibrium_with": ["the phases into which the crystal would decompose, in its place", "O₂ gas at 1000 K and 1 bar", "solid CaO from the Materials Project", "solid Ca₅Al₆O₁₄ from the Materials Project"]}, "opposite_growth": {"chemical_potentials_from_elements_at_0_K_eV": {"Al": -0.14}, "in_equilibrium_with": ["the phases into which the crystal would decompose, in its place", "solid CaO from the Materials Project", "solid Ca₅Al₆O₁₄ from the Materials Project", "solid Ca₆Al₇O₁₆ from the Materials Project"], "adds_to_formation_energy_eV": 6.65}, "unpaired_electrons": {"-2": 1, "-3": 0}, "capture_of_a_carrier": {"charge_before": -2, "captures": "electron", "zero_phonon_line_eV": 3.14, "relaxation_energy_eV": 1.41, "mean_phonon_energy_meV": 59, "huang_rhys_factor": 24.1, "classical_barrier_to_nonradiative_capture_eV": 0.52, "emission_peak_if_radiative_eV": 1.72, "emission_width_at_300_K_eV": 0.75}}, "structure": {"cell": {"a": 7.439, "b": 7.616, "c": 14.447}, "sites": [["Ca", "16m", 0, 0.227, 0.1437], ["Al", "8d", 0.25, 0, 0.25], ["Al", "8g", 0.3232, 0, 0], ["O", "8f", 0.25, 0.25, 0.25], ["O", "8h", 0, 0.3356, 0], ["O", "8i", 0, 0, 0.2619], ["O", "16n", 0.2185, 0, 0.1082]], "relaxed_in": "r²SCAN", "starting_structure": "a calculated one from the Alexandria database"}, "ground_state": {"method": "r²SCAN", "program": "our DFT code", "energy_above_hull_meV_per_atom": 28, "magnetic_order": "none"}, "notes_on_the_results": {"notes": ["Charges from +1 to −3 were calculated, in a supercell of 90 atoms whose images lie 11.0 Å apart. There, at one mean-value k-point, away from Γ, VASP relaxed 32 defect structures with PBEsol, and then, with r²SCAN, the best at each charge that the defect held. A relaxation stops, often at its first step in the second functional, once it is predicted to gain under 4 meV more in the first or 8 meV in the second, and that gain is counted. One that runs out of steps may have up to 50 meV left. The size correction (after Kumagai and Oba) uses a static permittivity of 9.8 to 11.7 by axis. Of two sites it is on the one that is lowest at a charge of −3, by 1.42 eV in PBEsol. Its other charges were started only there, and on another site its levels may differ.", "Aligned by the mean electrostatic potential, HSE06's valence-band top lies 0.80 eV below r²SCAN's, and its conduction-band bottom 0.19 eV above r²SCAN's, whose gap is 4.16 eV with the supercell's settings. Unless it is said below, a deep level stays put while those edges move, so its depth changes by that edge's shift.", "The level (−1/−2) isn't given: a further hole may well be held like the one before it, but this method can't show how deeply. At the level (−2/−3) the hole is localised on a single O (one with 1 Al and 4 Ca neighbours). Its energy is taken from the orbital that it empties, in the distorted cell with that orbital filled, since r²SCAN would spread it out, and moves with the valence-band top from r²SCAN to HSE06.", "At a charge of −3, one O atom nearby moves 1.1 Å away from the site, and then has 2 Al at 1.80 to 2.05 Å and 2 Ca at 2.25 Å, while one other O atom moves 1.0 Å away from the site. At a charge of 0, with one unpaired electron and 84% of the atoms' spin on two O, one O atom nearby moves 2.4 Å, into the empty site, and then has 1 O at 1.36 Å, while one other O atom moves 1.3 Å away from the site. At a charge of +1, with two unpaired electrons and 79% of the atoms' spin on two O, one O atom nearby moves 1.6 Å, into the empty site, and then has 1 O at 1.26 Å, while one other O atom moves 1.2 Å away from the site. At a charge of −2 the defect has the localised hole. 69% of its orbital is on one O, with 21% on another O nearby. The first O's bond to Al, of 1.85 Å, lengthens by 0.06 Å, and its 4 bonds to Ca, of 2.33 to 2.74 Å, change by between −0.06 and +0.36 Å. The O moves 0.26 Å relative to those neighbours.", "These energies put the crystal 26 meV per atom above its competing phases of other formulas, which is within the functional's error, so it is taken as level with them, which narrows the chemical potentials' range or fixes them.", "At a charge of −2 the defect can capture an electron from the conduction-band bottom, which frees 3.14 eV. The atoms then move, by 2.7 amu^½ Å in mass-weighted distance, and give 1.41 eV to phonons, so the emission peaks at 1.72 eV. Of that relaxation, 0.42 eV is the correction for the cell's size, mostly for the ions' polarisation beyond it. The motion and its forces are only those within the cell. By the forces that set off that motion, the phonons' mean energy is 59 meV, and so the Huang–Rhys factor is 24. That makes the band 0.68 eV wide at half its height in the cold, and 0.75 eV at 300 K. The two states' parabolas cross 0.52 eV up, which is the classical barrier to capture without light. Any error in HSE06's gap passes into these energies. Stiff modes rule the phonons' mean energy, so the Huang–Rhys factor is a lower bound. In our tests in GaN, this method's emission peaks were 0.15 to 0.9 eV too low.", "These further numbers aren't settled. A state at a charge of −1 isn't counted, since this method can't put a further, loosely held hole on the same footing as the trapped first one. If it is counted, then by r²SCAN's own states, at +1, 0, −1, −2 and −3, without the trapped one, the metastable (−1/−2) lies 1.62 eV above the valence-band top, and (0/−3) lies 1.65 eV above the valence-band top.", "By this method a hole also traps itself in the perfect crystal, by 0.36 eV, so no more than the rest of its depth binds it to the defect. Whether a charge more positive than −1 is stable isn't known, since that turns on an energy that this method can't give.", "These numbers aren't settled, and are only for information. The charges that came out stable are +1, 0, −2 and −3. With the Fermi level at the valence-band top, the formation energy came out at 5.82 eV or less at a charge of −1. A bound isn't a run's energy, but that of the next charge with a weakly bound carrier added. Counted from the valence-band top, the runs put the level (+1/0) at 0.79 eV and the level (0/−2) at 1.46 eV.", "O₂ is taken as no richer than at 1000 K and 1 bar, and all else is at 0 K. With the Fermi level less than 2.46 eV below the conduction-band bottom its energy is below zero, so it would form until it had pushed the Fermi level back.", "The size correction reaches 1.7 eV, so the energy at a charge of −3 is less sure. Each charge's spin was chosen at a k-point that splits degenerate levels, and in PBEsol unless another came close there, so a higher one may be the true one. Only the nearest neighbours are listed, so longer bonds may be left out. HSE06 often makes so wide a gap too narrow, by a few tenths of an eV or, in the widest, by over 2 eV, so levels may lie further from one edge or both than is given, and one just inside the true gap may be missed. The edges' error also passes into the formation energies of charged states, and of those with a shallow or localised carrier."]}, "run_times": {"this_property": ["Our DFT code, r²SCAN single point (18 atoms, 45 k-points): 8 s on 4 vCPUs (AMD EPYC).", "Our DFT code, HSE06 single point (18 atoms, 32 k-points): 25 s on 16 vCPUs (AMD EPYC).", "Our DFT code, r²SCAN single point with band energies (18 atoms, 96 k-points, bands at 4 k-points): 15 s on 4 vCPUs (AMD EPYC).", "Our DFT code, r²SCAN DFPT Γ-point phonons, permittivity and Born charges with their ground state (18 atoms, 45 k-points, further k-points of its own for the field's response): 24 s on 16 vCPUs (AMD EPYC).", "pydefect, finite-size charge corrections, 40 runs: 2 to 4 s each on 4 vCPUs, summing to 89 s.", "Its runs, timed or not, include those on the perfect crystal, and any on an element, but not those behind its hull of competing phases."]}}